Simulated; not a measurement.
{"formula": "CaCd3I8", "space_group": "R-3m", "property": "orbital make-up of the electronic states", "method": {"name": "r²SCAN+rVV10, with Löwdin's projections of the states", "program": "our DFT code", "known_error": "In our tests on 61 crystals, our DFT code and VASP agreed within 0.05 eV on a centre and 1 point on a share nine times in ten, but another choice of orbitals often changes a share by 10 to 60% of itself, and typically moves a centre by 0.1 eV, or by 0.3 for an early metal's d and 0.7 for a metal's p."}, "notes": ["Our DFT code projects the states on free atoms' orbitals, made orthogonal by Löwdin's method, and our own script averages over energy, so counts and shares are approximate.", "A shell's centre is the mean energy of the middle 80% of its filled states, over all its element's atoms, and its marks are the means around their 10% and 90% points. Its count includes its share of the bonds, so a formally empty shell has one too.", "In our tests against measurement (in arXiv:1505.05245 and arXiv:2007.11150), r²SCAN put the d states of Zn and Cd 1.6 to 3.2 eV too high.", "Energies are from the valence-band top, and states are counted down to −17 eV. A shell may have gaps between its marks, so its centre is a mean and needn't be a level. Weight in a distant band can pull a mark far out, and the centre too.", "The shares of the highest filled and the lowest empty state are means over any states that are degenerate with them. Those within 0.3 eV can differ, since a flatter band nearby can outweigh that state.", "The empty d shell of Ca is projected on for the shares, and not for the counts.", "The d shell of Ca is wide enough to take in part of the neighbours' states, so its weight in the filled states can be too high.", "These states are calculated without spin–orbit coupling, which would split I 5p.", "The remaining notes are on the crystal's structure and ground state.", "The gap of a halide in r²SCAN+rVV10 is typically 25 to 35% too narrow, by our tests.", "With spin–orbit coupling a gap in r²SCAN+rVV10 is usually too narrow, so it needn't be nearer the real one than the gap without."], "caution": "Some of these results are doubtful; see the notes after them.", "values": {"filled_shells": {"Cd 4d": {"electrons_per_atom": 10.0, "centre_eV": -7.63, "lower_mark_eV": -7.8, "upper_mark_eV": -7.5}, "I 5p": {"electrons_per_atom": 5.6, "centre_eV": -1.33, "lower_mark_eV": -3.0, "upper_mark_eV": -0.2}}, "shares_within_0.3_eV_of_the_valence_band_top_percent": {"I 5p": 97, "Cd 4d": 2, "Ca 3d": 1, "the rest": 1}, "shares_within_0.3_eV_of_the_conduction_band_bottom_percent": {"I 5p": 28, "Ca 3d": 4, "the rest": 68}, "shares_of_the_highest_filled_state_percent": {"I 5p": 98, "Cd 4d": 1, "the rest": 1}, "shares_of_the_lowest_empty_state_percent": {"I 5p": 27, "Ca 3d": 4, "the rest": 69}}, "structure": {"cell": {"a": 8.596, "c": 20.865}, "sites": [["Ca", "3a", 0, 0, 0], ["Cd", "9e", 0.5, 0, 0], ["I", "6c", 0, 0, 0.2518], ["I", "18h", 0.1618, 0.8382, 0.5828]], "relaxed_in": "r²SCAN+rVV10", "starting_structure": "a calculated one from the Alexandria database"}, "ground_state": {"method": "r²SCAN+rVV10", "program": "our DFT code", "energy_above_hull_meV_per_atom": 10, "magnetic_order": "none"}, "notes_on_the_results": {"notes": ["The rest of the states lies in shells that aren't named, such as most elements' outer s, or in no orbital, as between the atoms. At the conduction-band bottom it is so large that the named shells are a poor description. Most metals' empty p shells aren't projected on, so their neighbours' counts and shares take in part of that weight."]}, "run_times": {"this_property": ["Our DFT code, r²SCAN+rVV10 single point with density of states, 2 runs (12 atoms, 4×4×4 k-mesh, 8×8×8 k-mesh for the density of states): 27 to 31 s each on 16 vCPUs (Intel Xeon).", "Of these, the runs added for the analysis of the shells (methods run: r²SCAN+rVV10) used 7.2 vCPU-minutes.", "Of these, the runs added for the analysis of the band edges (methods run: r²SCAN+rVV10) used 8.3 vCPU-minutes.", "A calculation may also rest on runs that weren't added for it."]}}